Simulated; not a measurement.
{"formula": "Sr2EuSbO6", "space_group": "P2_1/c", "property": "electronic permittivity and Born charges", "method": {"name": "HSE06 perturbation theory, with the ions held, on the structure from r²SCAN, in its magnetic order", "program": "dft", "known_error": "In our tests of HSE06 on 15 magnetic insulators, beside four in which it gave no value or didn't finish, the electronic permittivity was typically 6% from the measured one, and no crystal's mean error was much over 10%, except in two compounds of Eu, whose values were 20 and 51% too high."}, "notes": ["The indices and the reflectance, at normal incidence, hold well below the gap and above the vibrations, and the polarisability is by Clausius and Mossotti's relation. A single permittivity is a mean over directions, and the single index and the reflectance follow from the mean electronic permittivity. The principal indices are listed lowest first, and the birefringence is their spread.", "Tensors have x along a and y in the plane of a and b, and a Born tensor is that of the atom at its site's listed position, with a row for each direction of the field. An element's sites are numbered in the structure's order.", "The structure's stability wasn't tested in HSE06.", "The values leave out spin–orbit coupling.", "The remaining notes are on the crystal's structure and ground state.", "r²SCAN puts Eu's filled 4f levels too high, which narrows the gap of a compound of divalent Eu or closes it, and its volume can be 5% too small. It also binds trivalent Eu too weakly, by about 0.6 eV for each Eu atom beyond its usual error, in our test against measurement.", "Beside the open 4f shell of trivalent Ce, Eu or Yb, the gap in r²SCAN usually opens at the 4f levels, and was 4 to 8 times too narrow in our tests on five oxides.", "r²SCAN can choose the wrong magnetic order, or give one to a crystal that really has none."], "caution": "Some of these results are doubtful; see the notes after them.", "values": {"electronic_permittivity": 3.66, "refractive_index": 1.91, "principal_refractive_indices": [1.907, 1.916, 1.917], "birefringence": 0.01, "reflectance_below_the_gap": 0.098, "electronic_polarisability_Å3_per_formula_unit": 16.2, "electronic_permittivity_tensor": [[3.67, 0, 0], [0, 3.67, 0], [0, 0, 3.64]], "born_charges_e": [{"site": "Sr", "mean": 2.48, "tensor": [[2.52, 0.1, 0], [0.13, 2.49, 0], [0, 0, 2.43]]}, {"site": "Eu", "mean": 4.13, "tensor": [[4.14, 0.25, -0.35], [-0.09, 4.14, 0.09], [0.21, 0.15, 4.12]]}, {"site": "Sb", "mean": 4.98, "tensor": [[4.94, 0.2, 0.33], [-0.14, 5.01, -0.05], [-0.24, -0.11, 4.97]]}, {"site": "O1", "mean": -2.35, "tensor": [[-2.6, 0.76, -0.01], [0.76, -2.62, -0.07], [0, -0.02, -1.83]]}, {"site": "O2", "mean": -2.34, "tensor": [[-2.53, -0.71, -0.05], [-0.74, -2.66, -0.07], [-0.03, -0.11, -1.83]]}, {"site": "O3", "mean": -2.35, "tensor": [[-1.93, 0.05, 0.06], [0.11, -1.79, 0.02], [0.04, -0.01, -3.32]]}]}, "structure": {"cell": {"a": 5.86, "b": 5.924, "c": 10.199, "beta": 125.44}, "sites": [["Sr", "4e", 0.2409, 0.0376, 0.7504], ["Eu", "2a", 0, 0, 0], ["Sb", "2d", 0.5, 0, 0.5], ["O", "4e", 0.1884, 0.1961, 0.4587], ["O", "4e", 0.2603, 0.7282, 0.4516], ["O", "4e", 0.3523, 0.0278, 0.2684]], "relaxed_in": "r²SCAN", "starting_structure": "a calculated one from the Open Quantum Materials Database"}, "ground_state": {"method": "r²SCAN", "program": "dft", "energy_above_hull_meV_per_atom": 0, "magnetic_order": "ferromagnetic"}, "notes_on_the_results": {"notes": ["Where the gap without exact exchange is narrow or closed, as it is here, HSE06's electronic permittivity can be far off.", "The remaining notes are on the crystal's structure and ground state.", "Learned potentials relaxed some other structures of this formula and put them higher, and DFT didn't calculate them, so one may still be lower.", "Its Eu has a moment of about 6 μB, which marks it as trivalent, or nearly so. The real trivalent ion has no moment in its ground state, since its orbital moment, which is left out here, cancels its spin. r²SCAN also puts its one empty majority-spin 4f level at or just above the Fermi level, which closes any real gap or makes it far too narrow."]}, "run_times": {"this_property": ["HSE06 single point (20 atoms, 36 k-points, spin-polarised): 61 s on 16 vCPUs (AMD EPYC).", "HSE06 DFPT permittivity and Born charges with their ground state (20 atoms, 36 k-points, further k-points of its own for the field's response, spin-polarised): 7.0 min on 32 vCPUs (Intel Xeon).", "Together these used 4.0 vCPU-hours."]}}